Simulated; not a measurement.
{"formula": "Bi2ZnB2O7", "space_group": "Pba2", "property": "an insulator's quasiparticle gap, as photoemission measures it", "method": {"name": "G₀W₀, starting from the crystal as relaxed in r²SCAN", "program": "dft", "settings": {"start": "HSE06"}, "as_run": ["G₀W₀ from HSE06, by the DFT code, on the structure that r²SCAN relaxed in the DFT code, with the screening's full dependence on frequency and without spin–orbit coupling or phonons. G₀W₀'s gap includes the effect of the self-energy's off-diagonal terms."], "by_quantity": ["band gap, least direct gap: G₀W₀ from HSE06"], "in_general": "One step of many-body perturbation theory corrects a starting functional's band edges for screened exchange and correlation. Excitons, phonons and spin–orbit coupling, which usually lower absorption edges, are left out. Started from r²SCAN it averaged 0.1 eV above 24 simple solids' measured gaps, and started from HSE06 0.3, scattering by 0.2. Those tests extrapolated the basis, where this calculation takes the DFT code's correction for it, and their errors needn't hold where compact d or f levels form a band edge. None of these tests had the self-energy's off-diagonal terms. The DFT code calculates the quasiparticle levels. Our own scripts extrapolate them in k-points, apply the DFT code's correction for the incomplete basis and the effect of its off-diagonal terms, interpolate the corrections onto the crystal's denser bands, and for heavy atoms may estimate spin–orbit coupling from its effect in r²SCAN."}, "caution": "Some of these results are doubtful; see the notes after them.", "values": {"band_gap_by_G₀W₀_from_HSE06_in_eV": 4.72, "least_direct_gap_by_G₀W₀_from_HSE06_in_eV": 4.92, "excess_of_the_least_direct_gap_over_the_band_gap_by_G₀W₀_from_HSE06_in_eV": 0.2}, "structure": {"cell": {"a": 10.831, "b": 11.009, "c": 4.903}, "sites": [["Bi", "4c", 0.0155, 0.1873, 0.0023], ["Bi", "4c", 0.1801, 0.5326, 0], ["Zn", "4c", 0.2411, 0.2597, 0.5111], ["B", "4c", 0.015, 0.6271, 0.4575], ["B", "4c", 0.1159, 0.9802, 0.4974], ["O", "2a", 0, 0, 0.622], ["O", "2b", 0, 0.5, 0.3675], ["O", "4c", 0.0212, 0.6411, 0.7533], ["O", "4c", 0.0861, 0.2981, 0.3336], ["O", "4c", 0.1306, 0.672, 0.3158], ["O", "4c", 0.1346, 0.0234, 0.2424], ["O", "4c", 0.198, 0.9158, 0.6453], ["O", "4c", 0.2, 0.175, 0.8443]], "relaxed_in": "r²SCAN", "starting_structure": "a measured one from the Crystallography Open Database"}, "notes_on_the_results": {"notes": ["G₀W₀ from HSE06, by the DFT code, on the structure that r²SCAN relaxed in the DFT code, with the screening's full dependence on frequency and without spin–orbit coupling or phonons. G₀W₀'s gap includes the effect of the self-energy's off-diagonal terms.", "Band gap by G₀W₀: 4.72 eV, indirect, from Γ to the zone-boundary point k = (0, 0, 0.5). The least direct gap is 4.92 eV, at the zone-boundary point k = (0, 0, 0.5). Here k is in the reciprocal axes of the conventional cell.", "In HSE06, G₀W₀'s two edge states lie 3.73 eV apart. With bare exact exchange in place of HSE06's exchange and correlation they would lie 10.5 eV apart, so screening and the bands' mixing together take back 5.8 eV. The quasiparticles' weights Z are 0.81 at the top and 0.85 at the bottom.", "Convergence: 8 k-points, with the screening and the empty bands cut off at 100 eV, give an unconverged 4.19 eV between the two states that form the edges once the basis is corrected, but before the bands mix. Extrapolating the mesh, from 4 and 8 points, changes that by −0.02 eV. The DFT code's own correction for the incomplete basis, taken from two further runs on that finer mesh, one without it and one with it and with the program's own choice of bands and screening cutoff, changes it by +0.55 eV. The self-energy's off-diagonal terms, which let the bands mix, are from one more run on that mesh, and change the gap by 0.00 eV. The numerical error is about ±0.25 eV, mostly from the basis. That error's share from the basis isn't measured for this crystal, but is taken as 40% of the correction, and at least 0.25 eV. That of the mixing isn't estimated, and is left out.", "Where HSE06 mixes Zn's filled 3d levels into the valence top, the off-diagonal terms can undo part of that and raise the top, though no second code has checked by how much. The weights Z, the gaps between the same states and any remark on the bands' order are for the states before they mix. The compact d levels of Zn converge very slowly with the basis in GW, so where they form a band edge, the gap rests on the DFT code's correction for that basis, and may be off by a few tenths of an eV. But its accuracy isn't established for Zn, where the error may be larger. Spin–orbit coupling narrows r²SCAN's gap by 0.29 eV.", "The self-energy's off-diagonal terms, which G₀W₀ usually leaves out, are included here. They change its band gap by 0.00 eV, and that figure may be off by an amount that isn't measured for this crystal."], "on_the_method": {"caveats": ["Where HSE06 mixes Zn's filled 3d levels into the valence top, the off-diagonal terms can undo part of that and raise the top, though no second code has checked by how much. The weights Z, the gaps between the same states and any remark on the bands' order are for the states before they mix. The compact d levels of Zn converge very slowly with the basis in GW, so where they form a band edge, the gap rests on the DFT code's correction for that basis, and may be off by a few tenths of an eV. But its accuracy isn't established for Zn, where the error may be larger.", "The self-energy's off-diagonal terms, which G₀W₀ usually leaves out, are included here. They change its band gap by 0.00 eV, and that figure may be off by an amount that isn't measured for this crystal.", "The numerical error is about ±0.25 eV, mostly from the basis. That error's share from the basis isn't measured for this crystal, but is taken as 40% of the correction, and at least 0.25 eV. That of the mixing isn't estimated, and is left out."], "uncertainty_of_the_calculation": {"band gap": "0.25 eV"}}}, "run_times": {"this_calculation": ["G₀W₀@HSE06 quasiparticle energies with their ground state, 2 runs (48 atoms, 1,507 bands, 100 eV screening cutoff): 3.0 h (4 k-points) and 6.0 h (8 k-points) on 16 vCPUs.", "G₀W₀@HSE06 quasiparticle energies without the basis correction, with their ground state (48 atoms, 8 k-points, 1,507 bands, 100 eV screening cutoff): 3.6 min on 16 vCPUs (Intel Xeon).", "G₀W₀@HSE06 quasiparticle energies with the basis correction, with their ground state (48 atoms, 8 k-points, 937 bands, 101 eV screening cutoff): 7.0 min on 16 vCPUs (Intel Xeon).", "G₀W₀@HSE06 quasiparticle energies with the basis correction and off-diagonal terms, with their ground state (48 atoms, 8 k-points, 937 bands, 101 eV screening cutoff): 4.0 min on 16 vCPUs (Intel Xeon).", "r²SCAN single point with band energies, 2 runs (48 atoms, 16 k-points): 46 s (bands at 2 k-points) and 50 s (bands at 3 k-points) on 4 vCPUs (AMD EPYC).", "r²SCAN+SOC single point with band energies (48 atoms, 16 k-points, with a search for the band edges over many further k-points): 40 min on 16 vCPUs (AMD EPYC).", "Together these used 158 vCPU-hours."]}}